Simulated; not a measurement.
{"formula": "Ge3Te2Se", "space_group": "P3m1", "property": "lattice thermal conductivity", "of": {"temperature_K": 300}, "method": {"name": "the phonons' Boltzmann equation with three-phonon, four-phonon and isotope scattering, and wave-like tunnelling between branches, on forces from r²SCAN+rVV10", "program": "The DFT code, phono3py 4.13 and FourPhonon 1.3, with our own scripts for the force constants", "known_error": "In our test of r²SCAN near 300 K on 44 crystals that are bonded in three dimensions, it lay typically 13% above single crystals' measured values and 50% above polycrystals', and one in ten was off by a factor of 2."}, "notes": ["Te and Se are ordered here on sites with like surroundings, over which a real sample may mix them at random. The conductivity is the ordered model's. Scattering by disorder is left out, so the disordered alloy's may be several times lower, above all where it mixes unlike masses.", "The conductivity is a mean over directions, for the perfect lattice as it is at 0 K, whether or not that survives to this temperature.", "The force constants were fitted to the forces in 186 randomly displaced supercells, with Born charges found by perturbation theory with r²SCAN.", "The strongest bonds set the cubic forces' share, which says little of a loosely held atom.", "The carriers' medians are weighted by the heat that each mode carries, and that of the free path needn't be the product of the other two. These medians follow whichever modes still carry the heat, so more scattering can raise them.", "The carriers' speed along a direction is only its part that way, and the figures that name no direction are of the mean.", "Branches are counted from the lowest at each wavevector.", "The phonons' mesh has 2,023 wavevectors, and a listed mode's share of the heat is that of all its equivalent wavevectors together. The modes nearest Γ also stand for the longer waves that the mesh misses, so their shares, and those of the lowest frequencies, depend on the mesh.", "Tunnelling between branches is in the conductivity, and is left out of the shares of the heat and of the medians.", "The grains' walls are taken to scatter every phonon. The values by axis within one grain have the bulk crystal's tunnelling.", "An element's sites are numbered in the order in which the structure lists them.", "Wavevectors q are in the reciprocal axes of the conventional cell.", "The values leave out spin–orbit coupling.", "The remaining notes are on the crystal's structure and ground state.", "Without spin–orbit coupling, a narrow gap in r²SCAN+rVV10 of a compound of Sb, Te, Hg or Tl can be too wide as well as too narrow.", "With spin–orbit coupling a gap in r²SCAN+rVV10 is usually too narrow, so it needn't be nearer the real one than the gap without."], "caution": "The crystal's structure or ground state is in some doubt; see the notes after the results.", "values": {"conductivity_W_per_m_K": 2.0, "conductivity_by_axis_W_per_m_K": {"a": 2.4, "b": 2.4, "c": 1.2}, "isotopically_pure_conductivity_W_per_m_K": 2.0, "conductivity_in_100_nm_grains_W_per_m_K": 1.7, "conductivity_by_axis_within_one_100_nm_grain_W_per_m_K": {"a": 2.1, "b": 2.1, "c": 1.0}, "frequency_below_which_heat_is_carried_in_100_nm_grains_cm-1": {"50%": 56, "90%": 130}, "percent_of_heat_by_the_lowest_three_branches_in_100_nm_grains": 53, "lattice_thermal_diffusivity_mm2_per_s": 1.3, "isochoric_heat_capacity_MJ_per_m3_K": 1.58, "heat_carriers": {"median_free_path_nm": 9.7, "median_speed_km_per_s": 1.6, "median_lifetime_ps": 5.4, "percent_of_heat_capacity_that_carries_half_the_heat": 3.6}, "heat_carriers_along_the_best_direction": {"median_speed_km_per_s": 1.3, "median_lifetime_ps": 5.3, "percent_of_heat_capacity_that_carries_half_the_heat": 2.3}, "heat_carriers_along_the_worst_direction": {"median_speed_km_per_s": 1.1, "median_lifetime_ps": 5.8, "percent_of_heat_capacity_that_carries_half_the_heat": 1.2}, "frequency_below_which_heat_is_carried_cm-1": {"50%": 51, "90%": 116}, "percent_of_heat_by_frequency_cm-1": {"0 to 20": 12, "20 to 40": 22, "40 to 60": 28, "60 to 80": 20, "80 to 100": 7, "100 to 120": 2, "120 to 140": 4, "140 to 160": 3, "over 160": 3}, "percent_of_heat_by_branch": {"1": 22, "2": 18, "3": 18, "4": 8, "5": 7, "6": 5, "7 to 18": 22}, "modes_that_carry_the_most_heat": [{"branch": 3, "at": "q = (1/17, 0, 0)", "equivalent_wavevectors": 6, "frequency_cm-1": 23, "speed_km_per_s": 4.3, "lifetime_ps": 16, "percent_of_heat": 2.6}, {"branch": 1, "at": "q = (1/17, 0, 0)", "equivalent_wavevectors": 6, "frequency_cm-1": 13, "speed_km_per_s": 2.7, "lifetime_ps": 34, "percent_of_heat": 2.2}, {"branch": 2, "at": "q = (1/17, 0, 0)", "equivalent_wavevectors": 6, "frequency_cm-1": 13, "speed_km_per_s": 2.5, "lifetime_ps": 38, "percent_of_heat": 2.1}, {"branch": 3, "at": "q = (0, 1/17, 1/7)", "equivalent_wavevectors": 6, "frequency_cm-1": 25, "speed_km_per_s": 3.4, "lifetime_ps": 19, "percent_of_heat": 1.5}, {"branch": 1, "at": "q = (0, 1/17, 1/7)", "equivalent_wavevectors": 6, "frequency_cm-1": 14, "speed_km_per_s": 2.8, "lifetime_ps": 25, "percent_of_heat": 1.4}, {"branch": 3, "at": "q = (0, 0, 1/7)", "equivalent_wavevectors": 2, "frequency_cm-1": 13, "speed_km_per_s": 2.9, "lifetime_ps": 56, "percent_of_heat": 1.2}, {"branch": 3, "at": "q = (1/17, 1/17, 0)", "equivalent_wavevectors": 6, "frequency_cm-1": 37, "speed_km_per_s": 3.7, "lifetime_ps": 13, "percent_of_heat": 1.2}, {"branch": 3, "at": "q = (1/17, 0, 1/7)", "equivalent_wavevectors": 6, "frequency_cm-1": 32, "speed_km_per_s": 4.2, "lifetime_ps": 9.0, "percent_of_heat": 1.1}], "heat_capacity_weighted_anharmonic_linewidth_percent_of_frequency": 2.8, "cubic_forces_at_classical_thermal_displacements_percent_of_harmonic": 21, "four_phonon_percent_of_heat_carrying_phonons_scattering": 12, "tunnelling_percent_of_conductivity": 10}, "structure": {"cell": {"a": 4.093, "c": 10.596}, "sites": [["Ge", "1a", 0, 0, 0], ["Ge", "1b", "1/3", "2/3", 0.309], ["Ge", "1c", "2/3", "1/3", 0.6558], ["Te", "1a", 0, 0, 0.4506], ["Te", "1b", "1/3", "2/3", 0.797], ["Se", "1c", "2/3", "1/3", 0.1179]], "relaxed_in": "r²SCAN+rVV10", "starting_structure": "a calculated one from the Open Quantum Materials Database"}, "ground_state": {"method": "r²SCAN+rVV10", "program": "dft", "energy_above_hull_meV_per_atom": 45, "magnetic_order": "none"}, "notes_on_the_results": {"notes": ["The conductivity would be 14% higher without four-phonon scattering, and 4% lower in the relaxation-time approximation.", "Our own correction for the longest sound waves, which phono3py's mesh samples poorly, gives 6% of the conductivity.", "Tunnelling isn't calculated again for the mean values without four-phonon scattering, with one isotope of each element and in grains, but is held at 0.19 W/(m K).", "By the fitted force constants, the lowest optical mode at Γ is 54 cm⁻¹, moving the atoms mostly perpendicular to c, with 50% of its kinetic energy on Ge (27% on Ge2 and 16% on Ge1) and 44% on Te (35% on Te1); and the lowest mode of the waves that double the cell, at A, is 32 cm⁻¹, moving the atoms mostly perpendicular to c, with 55% of its kinetic energy on Te (32% on Te2 and 23% on Te1) and 43% on Ge (23% on Ge3 and 18% on Ge2). Under 40 cm⁻¹ the fit can be off by tens of cm⁻¹, and can hide a weak instability.", "A separate calculation of its harmonic spectrum, by frozen waves, found no imaginary mode at its own wavevectors.", "The remaining notes are on the crystal's structure and ground state.", "Learned potentials relaxed some other structures of this formula and put them higher, and DFT didn't calculate them, so one may still be lower."]}, "run_times": {"this_property": ["Drawing of randomly displaced supercells: 1 s on 4 vCPUs (Intel Xeon).", "r²SCAN+rVV10 single point, 188 runs: from 9 s (30 atoms, 8 k-points) to 37 s (30 atoms, 36 k-points) on 16 vCPUs (AMD EPYC), summing to 59 min.", "r²SCAN+rVV10 single point, 2 runs (18 atoms, 18 k-points): 17 to 23 s each on 4 vCPUs (AMD EPYC).", "r²SCAN DFPT permittivity and Born charges with their ground state (6 atoms, 243 k-points, 1,125-point k-mesh for the density and further k-points of its own for the field's response): 3.2 min on 16 vCPUs (AMD EPYC).", "phono3py and FourPhonon, phonon Boltzmann transport with three-phonon scattering and randomly sampled four-phonon processes, after a fit of force constants to given forces (6 atoms, 2,023 three-phonon q-points): 2.4 min on 16 vCPUs (Intel Xeon).", "Together these used 17 vCPU-hours."]}}